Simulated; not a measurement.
{"formula": "CaLa5Zn6", "space_group": "Cmmm", "property": "electric field gradients and quadrupole couplings", "method": {"name": "r²SCAN", "program": "dft", "known_error": "In our tests on 74 crystals, none a known magnet or with a U, 83 quadrupole couplings lay typically 10% from the measured ones, but small ones can be far off, and in four salts with nearly degenerate d orbitals Fe's Mössbauer splittings were mostly 1.6 to 3 times too large."}, "notes": ["The gradients are for atoms at rest. Vzz is the tensor's principal value of largest size. A coupling is the size of eQVzz/h, for the isotope's tabulated quadrupole moment Q (Stone, IAEA, INDC(NDS)-0833, 2021). A site's number counts its element's sites in the structure's order.", "The gradients are those of the magnetic state, whose order, uneven filling of the orbitals or slight distortion can give a site a gradient or an asymmetry that the structure's symmetry forbids. Where it makes a site's atoms differ, the largest is given. An NQR line leaves out the hyperfine field of that order, which would split it."], "caution": "Some of these results are doubtful; see the notes after them.", "values": {"sites": {"Ca": {"Vzz_1e21_V_per_m2": -0.37, "asymmetry": 0.52, "isotope": "43Ca", "quadrupole_coupling_size_MHz": 0.367, "highest_NQR_line_MHz": 0.076}, "La1": {"Vzz_1e21_V_per_m2": 1.5, "asymmetry": 0.94, "Vzz_axis": "along c", "isotope": "139La", "quadrupole_coupling_size_MHz": 7.46, "highest_NQR_line_MHz": 1.45}, "La2": {"Vzz_1e21_V_per_m2": 1.08, "asymmetry": 0.39, "Vzz_axis": "along c", "isotope": "139La", "quadrupole_coupling_size_MHz": 5.39, "highest_NQR_line_MHz": 1.14}, "La3": {"Vzz_1e21_V_per_m2": -1.07, "asymmetry": 0.85, "Vzz_axis": "along c", "isotope": "139La", "quadrupole_coupling_size_MHz": 5.35, "highest_NQR_line_MHz": 1.06}, "Zn1": {"Vzz_1e21_V_per_m2": -0.63, "asymmetry": 0.61, "isotope": "67Zn", "quadrupole_coupling_size_MHz": 1.86, "highest_NQR_line_MHz": 0.525}, "Zn2": {"Vzz_1e21_V_per_m2": -0.26, "asymmetry": 0.8, "isotope": "67Zn", "quadrupole_coupling_size_MHz": 0.762, "highest_NQR_line_MHz": 0.208}}}, "structure": {"cell": {"a": 5.299, "b": 15.862, "c": 7.473}, "sites": [["Ca", "2a", 0, 0, 0], ["La", "2d", 0, 0, 0.5], ["La", "4i", 0, 0.3368, 0], ["La", "4j", 0, 0.3284, 0.5], ["Zn", "4l", 0, 0.5, 0.2516], ["Zn", "8n", 0, 0.1649, 0.2443]], "relaxed_in": "r²SCAN", "starting_structure": "a calculated one from the Alexandria database"}, "ground_state": {"method": "r²SCAN", "program": "dft", "energy_above_hull_meV_per_atom": 10, "magnetic_order": "ferromagnetic", "kind_of_order_is_decided_in_this_method": false}, "notes_on_the_results": {"notes": ["At Ca, Zn1 and Zn2, a coarser mesh of k-points may change the gradient by up to a quarter, or by 0.04 × 10²¹ V/m² where it is small.", "Where the asymmetry is near 1, Vzz's sign and axis say little.", "The remaining notes are on the crystal's structure and ground state.", "The magnetic order is undecided, since the lowest states are too close to rank with confidence. DFT often gives a metal weak moments that the real one lacks, so this one's may not be real."]}, "run_times": {"this_property": ["r²SCAN single point with electric field gradients, 2 runs (12 atoms, spin-polarised): 52 s (320 k-points) and 89 s (576 k-points) on 16 vCPUs (AMD EPYC)."]}}